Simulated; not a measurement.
{"formula": "YPt2Si2", "space_group": "P4/nmm", "property": "electron–phonon coupling and superconductivity", "method": {"name": "An attempt at harmonic phonons and their coupling to the electrons by linear response in PBEsol, with spin–orbit coupling, and then at the isotropic Eliashberg equations, with an assumed μ* of 0.13, the conventional value (arXiv:cond-mat/9604124), which we take at the phonons' root mean square energy", "program": "dft"}, "notes": ["The second relaxation has no spin–orbit coupling.", "It's in PBEsol since we don't run r²SCAN's linear response with spin–orbit coupling."], "caution": "Some of these results are doubtful; see the notes after them.", "values": {"electron_phonon_coupling_lambda": null, "superconducting_temperature_K": null}, "structure": {"origin_choice": 2, "cell": {"a": 4.171, "c": 9.859}, "sites": [["Y", "2c", 0.25, 0.25, 0.2529], ["Pt", "2a", 0.75, 0.25, 0], ["Pt", "2c", 0.25, 0.25, 0.6243], ["Si", "2b", 0.75, 0.25, 0.5], ["Si", "2c", 0.25, 0.25, 0.8663]], "relaxed_in": "r²SCAN", "starting_structure": "a calculated one from the Materials Project"}, "measured": ["The measured superconducting critical temperature is 1.5 K (quoted by Ibuka and Imai, arXiv:1601.06479, 2016)."], "ground_state": {"method": "r²SCAN", "program": "dft", "energy_above_hull_meV_per_atom": 0, "magnetic_order": "none"}, "notes_on_the_results": {"notes": ["No value is given. Its phonons are real at the calculated wavevectors but come out imaginary between them, as they do in a crystal that is nearly unstable, or on a mesh that is too coarse. One such is 2.6i meV, which may be a real instability or the interpolation's fault. There were 2 runs, in which the phonons' mesh, the k-points and the Fermi surface's mesh stood for supercells of the following widths. At 12, 35 and 94 Å, some phonons came out imaginary between the calculated wavevectors, and λ was 0.70. At 15, 31 and 92 Å, some phonons came out imaginary between the calculated wavevectors. No larger mesh was tried, by our limits on a calculation's memory and time. The last run that gave numbers is the one at 12, 35 and 94 Å.", "The run's numbers follow all the same. They may be far off.", "The DFT code relaxed the crystal again in PBEsol, where its volume is 1.6% smaller. Linear response gave its harmonic phonons and their coupling to the electrons, with spin–orbit coupling, on a mesh that stands for a supercell 12 Å wide. The electrons' smearing of 0.4 eV, with which the phonons were calculated, can hide a weak charge-density wave. For the sums over the Fermi surface, the phonons and their coupling were interpolated onto a much denser mesh.", "Coupling: λ = 0.70, with 0.50 states per eV per atom at PBEsol's Fermi level. The phonons that couple have a logarithmic mean of 11.8 meV and a root mean square of 18.6 meV, so λ⟨ω²⟩ = 243 meV². That product goes inversely as the mass of the atoms that move, so it weighs light atoms most, and compares the strength of scattering only between crystals of like masses. The highest phonon is 50.2 meV.", "Phonons under 9.9 meV give half of λ. By wavevector, the 44% of the zone that couples most strongly gives half. The three lowest of the 30 branches give 38%. By the atoms that move, Y gives 0.10, Pt gives 0.47 and Si gives 0.14.", "Transition: the isotropic Eliashberg equations give 3.3 K with an assumed repulsion of μ* = 0.13 at the phonons' root mean square energy, 4.4 K with 0.10 and 2.3 K with 0.16. McMillan's formula gives 3.7 K, and Allen and Dynes's 3.8 K.", "The anisotropic equations, which let the gap vary over the Fermi surface as it can in a clean crystal, and follow the density of states away from the Fermi level, give 3.8 K. At a quarter of that temperature, the middle 90% of the states at the Fermi level have gaps of 0.37 to 0.83 meV, a spread of 85% of their mean.", "The coupling makes the electrons 1 + λ = 1.70 times as heavy, and with that their heat capacity over the temperature is γ = 9.94 mJ/(mol K²) per formula unit. The bands alone give a plasma energy of E = 4.4 eV and a Fermi speed of v = 0.50 × 10⁶ m/s, in the mean over directions. Without defects, the London penetration depth is then ħc√(1 + λ)/E = 58 nm. Mitrović's fit gives a superconducting gap of Δ = 0.505 meV for the isotropic transition, and so a coherence length of ħv/(πΔ(1 + λ)) = 123 nm.", "With an eighth of the points on the mesh for the Fermi surface, λ comes out within 1%, and the transition within 0.1 K. The full mesh's density of states is within 3% of the converged one. These numbers are from the run at 12, 35 and 94 Å. At q = (0, 0, 0.5), q = (0.5, 0, 0.5) and q = (0.5, 0.5, 0.5) in the reciprocal axes of the cell that is given, where a distortion would double the primitive cell, the phonons are merely interpolated, so an instability there could be missed. The usual correction of the interpolated phonons, from a finer mesh of k-points, couldn't be had, so they are interpolated plainly, which can put λ a fifth or more off."], "on_the_method": {"known_error": "In our tests on 11 heavy superconductors it gave 0.4 to 3.4 times the measured transition temperatures, and typically 0.8 times. Those runs had passed the checks that this one failed."}}, "run_times": {"this_property": ["PBEsol single point, 2 runs (10 atoms): 6 s (64 k-points) and 13 s (576 k-points) on 4 vCPUs.", "PBEsol relaxation (10 atoms, 256 k-points, 5 steps): 11 s on 4 vCPUs (Intel Xeon).", "PBEsol+SOC DFPT electron–phonon coupling with its ground state, Boltzmann resistivity and Eliashberg equations (10 atoms, 216 k-points, 8-point q-mesh, 4,096-point fine k- and q-mesh): 86 min on 60 vCPUs (Intel Xeon).", "PBEsol+SOC DFPT electron–phonon coupling with its ground state, Boltzmann resistivity and Eliashberg equations, completed despite an imaginary phonon (10 atoms, 128 k-points, 16-point q-mesh, 3,456-point fine k- and q-mesh): 50 min on 60 vCPUs (Intel Xeon).", "Together these used 136 vCPU-hours."]}}